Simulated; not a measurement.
{"series": "A molecule parts over two of the surface's atoms (the proton's relay: none; the surface: fluorinated β-Ga₂O₃(010), with 2.9 terminal F and 8.7 bridging F per nm²; the site: 2; the cation's halogens: F₂; the atoms to which its halves are drawn: Ga and O)", "what_changes": "the etchant", "about": "These values are gathered from the members' own records, and the series may have further members that aren't given here. A pair of members is compared in the methods that have both. The methods disagree on it if two put it in opposite orders, each by more than any stated margin, and it's otherwise too close to tell if one is within that margin. Signs are counted likewise. A percentage is null where the mean size is within the margin. Agreement between methods doesn't show that they're right.", "quantities": [{"quantity": "the barrier from the lowest earlier minimum on the surface to the saddle, in eV"}, {"quantity": "the largest rise on the whole way from the reactants to the products, any desorption included, in eV"}, {"quantity": "the saddle's energy from the gas, in eV", "methods_and_checks": ["Plane-wave PAW DFT on slabs in VASP 6.6.1, with no zero-point terms. A learned potential proposed the structures, r²SCAN+rVV10 converged them, and any other method is a single point on those. This sort of step hasn't been checked against measurements. Where 17 saddles from the same search were set against experiments, mostly for small molecules on silicon and metals, r²SCAN+rVV10's energy from the gas was off by 0.38 eV on average (70% of their mean size), and too low in 16. These checks, and any counts of repeated searches, are from calculations in our DFT code, another code. The quickest 26 of 28 steps that were searched afresh in both codes had the same sort of outcome, though in one a search found only a part of the path. Their r²SCAN+rVV10 barriers and other energies differed by a mean 0.018 eV (under 2%), and by at most 0.05 eV but for two reaction energies (0.13 and 0.28 eV), whose searches probably found different products. The other 2 weren't compared. RPBE has no dispersion term, so can put a state that dispersion binds, as it does a large adsorbed molecule, far too high. The methods' agreement is therefore also counted without it."], "members": [{"member": "HCl", "r²SCAN+rVV10": -0.27, "HSE06-D3(BJ)": -0.1, "rev-vdW-DF2": -0.14, "RPBE": 0.51}, {"member": "HF", "note": "Its own record lists a doubt. ", "r²SCAN+rVV10": -0.35, "HSE06-D3(BJ)": -0.1, "rev-vdW-DF2": -0.18, "RPBE": 0.31}], "agreement": {"margin": 0.03, "all methods but RPBE": {"on_each_member's_sign": {"agree": 2, "disagree": 0}, "on_each_pair's_order": {"agree": 0, "disagree": 0, "too_close_to_tell": 1}}, "all methods": {"on_each_member's_sign": {"agree": 0, "disagree": 2}, "on_each_pair's_order": {"agree": 0, "disagree": 0, "too_close_to_tell": 1}}, "HSE06-D3(BJ) against r²SCAN+rVV10": {"on_each_member's_sign": {"agree": 2, "disagree": 0}, "on_each_pair's_order": {"agree": 0, "disagree": 0, "too_close_to_tell": 1}, "mean_difference": 0.21, "mean_absolute_difference_as_percent_of_the_mean_size": 67.7, "mean_absolute_difference_in_changes_between_members_as_percent_of_their_mean_size": 100.0}, "rev-vdW-DF2 against r²SCAN+rVV10": {"on_each_member's_sign": {"agree": 2, "disagree": 0}, "on_each_pair's_order": {"agree": 1, "disagree": 0}, "mean_difference": 0.15, "mean_absolute_difference_as_percent_of_the_mean_size": 48.4, "mean_absolute_difference_in_changes_between_members_as_percent_of_their_mean_size": 50.0}, "RPBE against r²SCAN+rVV10": {"on_each_member's_sign": {"agree": 0, "disagree": 2}, "on_each_pair's_order": {"agree": 1, "disagree": 0}, "mean_difference": 0.72, "mean_absolute_difference_as_percent_of_the_mean_size": 232.3, "mean_absolute_difference_in_changes_between_members_as_percent_of_their_mean_size": 150.0}}}, {"quantity": "the adsorption energy, in eV"}, {"quantity": "the reaction energy, in eV", "methods_and_checks": ["Plane-wave PAW DFT on slabs in VASP 6.6.1, with no zero-point terms. A learned potential proposed the structures, r²SCAN+rVV10 converged them, and any other method is a single point on those. This sort of step hasn't been checked against measurements. Where 17 saddles from the same search were set against experiments, mostly for small molecules on silicon and metals, r²SCAN+rVV10's energy from the gas was off by 0.38 eV on average (70% of their mean size), and too low in 16. These checks, and any counts of repeated searches, are from calculations in our DFT code, another code. The quickest 26 of 28 steps that were searched afresh in both codes had the same sort of outcome, though in one a search found only a part of the path. Their r²SCAN+rVV10 barriers and other energies differed by a mean 0.018 eV (under 2%), and by at most 0.05 eV but for two reaction energies (0.13 and 0.28 eV), whose searches probably found different products. The other 2 weren't compared. RPBE has no dispersion term, so can put a state that dispersion binds, as it does a large adsorbed molecule, far too high. The methods' agreement is therefore also counted without it."], "members": [{"member": "HCl", "note": "Its path ends as *GaF₂–Cl + H (on 1 O). ", "r²SCAN+rVV10": -0.75, "HSE06-D3(BJ)": -0.64, "rev-vdW-DF2": -0.55, "RPBE": 0.07}, {"member": "HF", "note": "Its own record lists a doubt. Its path ends as *GaF₂–F + H (on 1 O). ", "r²SCAN+rVV10": -0.6, "HSE06-D3(BJ)": -0.38, "rev-vdW-DF2": -0.39, "RPBE": 0.07}], "agreement": {"margin": 0.03, "all methods but RPBE": {"on_each_member's_sign": {"agree": 2, "disagree": 0}, "on_each_pair's_order": {"agree": 1, "disagree": 0}}, "all methods": {"on_each_member's_sign": {"agree": 0, "disagree": 2}, "on_each_pair's_order": {"agree": 0, "disagree": 0, "too_close_to_tell": 1}}, "HSE06-D3(BJ) against r²SCAN+rVV10": {"on_each_member's_sign": {"agree": 2, "disagree": 0}, "on_each_pair's_order": {"agree": 1, "disagree": 0}, "mean_difference": 0.165, "mean_absolute_difference_as_percent_of_the_mean_size": 24.4, "mean_absolute_difference_in_changes_between_members_as_percent_of_their_mean_size": 73.3}, "rev-vdW-DF2 against r²SCAN+rVV10": {"on_each_member's_sign": {"agree": 2, "disagree": 0}, "on_each_pair's_order": {"agree": 1, "disagree": 0}, "mean_difference": 0.205, "mean_absolute_difference_as_percent_of_the_mean_size": 30.4, "mean_absolute_difference_in_changes_between_members_as_percent_of_their_mean_size": 6.7}, "RPBE against r²SCAN+rVV10": {"on_each_member's_sign": {"agree": 0, "disagree": 2}, "on_each_pair's_order": {"agree": 0, "disagree": 0, "too_close_to_tell": 1}, "mean_difference": 0.745, "mean_absolute_difference_as_percent_of_the_mean_size": 110.4, "mean_absolute_difference_in_changes_between_members_as_percent_of_their_mean_size": 100.0}}}]}